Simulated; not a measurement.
{"formula": "LaMnTeO6", "space_group": "C2/c", "property": "relaxed structure and formation energy", "method": {"name": "r²SCAN+U (U = 1.7 eV on Mn)", "program": "dft", "known_error": "On oxides and halides with a U in our tests, it missed measured formation enthalpies by 0.03 eV per atom and volumes by 1% on average. Its competing phases and elements may have used any of our builds. Put on one zero, their energies agreed within 0.13 meV per atom in nine of ten, but about one magnetic run in fifty ended in another state."}, "notes": ["The values with spin–orbit coupling rest on a further run, with no atom moved and the spins started along c. All the others leave it out.", "The hull is built from a list of measured and predicted phases of these elements, in the same method. Most of those were relaxed by a learned potential and then loosely by DFT, which in a few left the potential's cell as it was.", "The energies of the metals with a U, and of O₂, F₂ and Cl₂, each have a shift that is fitted to measured formation enthalpies.", "A label such as O1 counts that element's sites, in the structure's order.", "In our tests on oxides, the gap in r²SCAN with a U missed measured ones by 0.5 eV on average, and was about as often too wide as too narrow.", "r²SCAN+U can choose the wrong magnetic order, or give one to a crystal that really has none.", "With a U, an order of the d orbitals can distort a crystal far more than it really does."], "caution": "Some of these results are doubtful; see the notes after them.", "structure": {"cell": {"a": 5.342, "b": 8.825, "c": 10.396, "beta": 91.5}, "sites": [["La", "4a", 0, 0, 0], ["Mn", "4e", 0, 0.3284, 0.25], ["Te", "4e", 0, 0.6646, 0.25], ["O", "8f", 0.1253, 0.4956, 0.3534], ["O", "8f", 0.1617, 0.1962, 0.8628], ["O", "8f", 0.1936, 0.1766, 0.3478]], "relaxed_in": "r²SCAN+U (U = 1.7 eV on Mn)", "before_relaxation": {"source": "a calculated one from the Open Quantum Materials Database", "space_group": "P-31c", "cell": {"a": 5.223, "c": 10.243}, "sites": [["La", "2b", 0, 0, 0], ["Mn", "2c", "1/3", "2/3", 0.25], ["Te", "2d", "2/3", "1/3", 0.25], ["O", "12i", 0.0133, 0.3771, 0.6425]]}}, "values": {"formation_energy_eV_per_atom": -2.278, "energy_above_hull_meV_per_atom": 0, "band_gap_eV": 1.34, "gap_is_direct": false, "least_direct_gap_eV": 1.42, "density_g_per_cm3": 5.66, "volume_Å3_per_atom": 13.61, "magnetic_order": "ferromagnetic", "kind_of_order_is_decided_in_this_method": false, "net_moment_μB_per_formula_unit": 4.0, "formation_energy_with_spin_orbit_eV_per_atom": -2.271, "band_gap_with_spin_orbit_eV": 1.34, "dimensions_of_bonding": 3, "is_polar": false, "nearest_neighbours_Å": {"Te–O": 1.89, "Mn–O": 1.93, "La–O": 2.42}, "neighbours": {"La": "6 O (2 at 2.42, 2 at 2.47 and 2 at 2.48 Å) [LaO₆ octahedron, angles 85 to 95°]", "Mn": "6 O (2 at 1.93, 2 at 1.96 and 2 at 2.19 Å) [MnO₆ octahedron, uneven bonds, angles 77 to 95°]", "Te": "6 O (2 at 1.89 and 4 at 1.95 Å) [TeO₆ octahedron, angles 80 to 99°]", "O1": "1 Mn at 1.93 Å, 1 Te at 1.95 Å (Mn–O–Te 100°) and 1 La at 2.48 Å", "O2": "1 Te at 1.89 Å, 1 Mn at 2.19 Å and 1 La at 2.42 Å", "O3": "1 Te at 1.95 Å, 1 Mn at 1.96 Å (Te–O–Mn 102°) and 1 La at 2.47 Å"}, "shortest_distances_of_other_pairs_Å": {"La–Mn": 3.89}, "lowest_mixture_of_other_formulas": [{"formula": "La2TeO6", "space_group": "P2_12_12_1", "share_of_atoms": 0.5, "formation_energy_eV_per_atom": -2.84, "structure_is_from": "the Materials Project"}, {"formula": "Mn2TeO6", "space_group": "P312", "share_of_atoms": 0.5, "formation_energy_eV_per_atom": -1.665, "structure_is_from": "our own calculations"}], "energy_above_that_mixture_meV_per_atom": -26}, "notes_on_the_results": {"notes": ["A learned potential took the relaxation's first steps, and DFT finished it. Its relaxation looked for no distortion of lower symmetry, except any that an order of spins or orbitals brings. A separate calculation of its harmonic phonons, in the same method, gave an imaginary mode. That may mean that the crystal would distort at 0 K, but in a metal or a magnet it can also be only an error of that calculation. These values are for the structure as given.", "The lowest orders that were compared lie within 1 meV per magnetic atom of each other, so in this method the crystal would order only below about 10 K, if at all, unless other pairs of spins couple more strongly.", "The crystal's relaxation began in space group P-31c with 18 atoms in the primitive cell, and didn't keep that symmetry.", "Through its 6 O, La shares corners with 6 Mn and 6 Te. Through its 6 O, Mn shares edges with 3 Te, and corners with 6 La. Through its 6 O, Te shares edges with 3 Mn, and corners with 6 La.", "The formation energy is relative to double hcp La, Mn's fitted energy, trigonal Te and O₂'s fitted energy.", "No other structure of this formula was found to lie lower.", "The magnetic order is undecided, since the lowest states are too close to rank with confidence.", "The gap depends on the order: in r²SCAN+U and on the same k-points, another state, with opposed spins and no net moment, has a gap that is 0.16 eV wider.", "Occupations of the d shells' natural orbitals, out of 1 for each spin, with U = 1.7 eV on Mn: Mn, majority 1.00 × 2, 0.99 × 2, 0.45 and minority 0.24, 0.15, 0.08, 0.07, 0.05.", "The electrons with a U may settle in several states, and this is the lowest that a search found in this cell. The orbitals with a U have less symmetry than the starting structure, and the atoms were free to follow.", "The band gap is indirect, from Γ to the zone-boundary point k = (0, 1, 0). Both edges of the gap belong to the majority spin. The least direct gap within one spin lies at the zone-boundary point k = (0, 1, 0). Here k is in the reciprocal axes of the conventional cell."]}, "run_times": {"relaxation_and_ground_state": ["The learned potential PET-OMat, first guess at the structure, which DFT may not use (18 atoms): 8 s on 4 vCPUs (Intel Xeon).", "r²SCAN+U single point (18 atoms, 48 k-points, spin-polarised): 18 s on 4 vCPUs (AMD EPYC).", "r²SCAN+U search for the lowest filling of the orbitals, 3 runs (18 atoms, 12 k-points, spin-polarised, light settings): 17 s to 4.4 min each on 4 vCPUs (AMD EPYC), summing to 5.1 min.", "r²SCAN+U single point, 14 runs (18 atoms, spin-polarised): from 11 s to 50 s (both of those: 48 k-points) on 4 vCPUs (AMD EPYC), summing to 6.3 min.", "r²SCAN+U single point, 11 runs (spin-polarised): from 14 s (36 atoms, 24 k-points, light settings) to 48 s (18 atoms, 180 k-points) on 16 vCPUs (AMD EPYC), summing to 4.6 min.", "r²SCAN+U relaxation, 4 runs (18 atoms, spin-polarised): from 18 s (48 k-points, 5 steps) to 85 s (108 k-points, 13 steps) on 16 vCPUs (AMD EPYC), summing to 3.1 min.", "r²SCAN+U single point with band energies, 3 runs (18 atoms, spin-polarised): from 9 s (32 k-points, bands at 14 k-points) to 28 s (180 k-points, bands at 94 k-points) on 16 vCPUs (AMD EPYC), summing to 51 s.", "r²SCAN+U+SOC single point with band energies (18 atoms, 32 k-points, bands at 14 k-points): 71 s on 16 vCPUs (AMD EPYC).", "Together these used 3.4 vCPU-hours."]}}